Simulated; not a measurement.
{"formula": "Ti11Sb5", "space_group": "I422", "property": "optical response and colour of a metal", "method": {"name": "r²SCAN", "program": "dft", "known_error": "In our tests on 21 metals, its reflectance near 633 nm missed the measured one by 4 percentage points in the median, but by 19 to 28 in copper, TiN and AuAl₂, and in an earlier test by 38 in VN."}, "notes": ["The spectrum is that of independent particles, without local fields or spin–orbit coupling. The free electrons' damping isn't calculated, but taken as 0.1 eV. The transitions between bands are smeared by 0.1 eV, and their lifetimes, which would smooth peaks and dips, are left out.", "A reflectance is a flat surface's at normal incidence, and the colour is that of its mirror reflection in daylight. They and ε are means over polarisations. The film is free-standing and has that mean ε, and the sunlight is AM1.5G. The sphere is far smaller than the wavelength, and a value for a range is a mean over photon energy.", "The lowest plasmon is taken as the first energy at which ε₁ rises through zero with an ε₂ under 2, or under 5 if that zero is sharp. The strongest peak of energy loss can lie far higher. Over 8 eV ε₁ often grazes zero, so the plasmon can be many eV wide, and another zero could have counted. Its energy hasn't been tested against measurement."], "structure": {"cell": {"a": 10.51, "c": 5.332}, "sites": [["Ti", "2a", 0, 0, 0], ["Ti", "4c", 0, 0.5, 0], ["Ti", "16k", 0.0771, 0.2225, 0.7654], ["Sb", "2b", 0, 0, 0.5], ["Sb", "8j", 0.3372, 0.8372, 0.25]], "relaxed_in": "r²SCAN", "starting_structure": "a guess, made by putting other elements into another crystal's structure, and relaxing or resizing it with learned potentials"}, "values": {"unscreened_plasma_energy_of_free_electrons_eV": 2.15, "least_unscreened_plasma_energy_over_polarisations_eV": 1.55, "polarisation_of_plasmon_and_onset": "along c", "lowest_plasmon_eV": 17.54, "interband_onset_eV": null, "reflectance_percent": {"450 nm": 43, "550 nm": 47, "633 nm": 54, "650 nm": 55}, "permittivity_at_633_nm": {"ε1": -1.7, "ε2": 18}, "interband_ε2": {"0.5 eV": 57, "0.75 eV": 44, "1 eV": 36, "1.25 eV": 30, "1.5 eV": 26, "2 eV": 18, "3 eV": 13, "5 eV": 8.5}, "plasmonic_quality_−ε1/ε2_at_633_nm": 0.1, "colour_CIELAB": {"L*": 75, "a*": 5, "b*": 5, "C*": 7}, "sunlight_absorbed_by_an_opaque_piece_percent": 46, "daylight_through_a_10_nm_film_percent": 30, "width_of_hyperbolic_range_eV": 0.0, "absorption_of_a_small_sphere_in_water_um2_per_um3": {"400 to 700 nm": 16, "700 to 1350 nm": 5.0}, "mean_interband_ε2_from_800_to_2500_nm": 37}, "ground_state": {"method": "r²SCAN", "program": "dft", "energy_above_hull_meV_per_atom": 20, "magnetic_order": "none"}, "notes_on_the_results": {"notes": ["The free electrons' plasma energy is 2.15 eV (1.6 across c and 3.0 along c). The plasmon is given for light polarised along c, where the crystal conducts best. That polarisation's ε₁ first rises through zero at 1.56 eV, but with an ε₂ of 22 that is too damped to count as a plasmon. The lowest zero that is sharp, or has little loss, is the plasmon at 17.54 eV.", "For light polarised along c, the ε₂ of the transitions between bands is already over 1 at 0.3 eV, the lowest energy that is looked at, so no onset is given. A clear window, in which it stays under 1 just above the plasmon, is looked for only where the plasmon lies under 5 eV.", "The absorption of a small sphere of it in water has no strong, clear peak between 0.5 and 5 eV, but rises to 53 μm² per μm³ by 5 eV. The sphere's plasmon needs ε₁ near −3.5 and a small ε₂.", "From 0.3 eV, the lowest energy that is looked at, to 1.55 eV, ε₁ is negative for one polarisation and positive for another, and that is the widest of several such stretches. But to count as hyperbolic it has to be larger in size than ε₂ in both, and no such range is 0.05 eV wide. Within that stretch it comes nearest at 0.59 eV, where ε is 10 + 52i across c and −11 + 56i along c."]}, "run_times": {"this_property": ["r²SCAN single point with independent-particle optics (16 atoms, 192 k-points, 247 bands, k·p interpolation between the k-points): 3.2 min on 4 vCPUs (AMD EPYC)."]}}